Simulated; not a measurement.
{"series": "The ions of HfCl₄₋ₙ(OMe)ₙ, in the gas", "what_changes": "the number of Cl ligands that OMe replaces, n", "about": "These values are gathered from the members' own records, and the series may have further members that aren't given here. A pair of members is compared in the methods that have both. The methods disagree on it if two put it in opposite orders, each by more than any stated margin, and it's otherwise too close to tell if one is within that margin. Signs are counted likewise. A percentage is null where the mean size is within the margin. Agreement between methods doesn't show that they're right.", "quantities": [{"quantity": "the vertical ionisation energy, in eV", "methods_and_checks": ["Single points in PySCF, in a triple-zeta basis with diffuse functions (quadruple zeta for CCSD(T)), on ωB97X-D3(BJ) structures, with a shared spin–orbit shift and, unless the value is vertical, zero-point energy. A member may never have been made. The check that follows covers only the members that are marked as within it. On 24 measured vertical ionisation energies of transition metals' compounds (d⁰ and d¹⁰ halides and oxides, metallocenes and two carbonyls), ωB97M-V is off by a mean of 0.22 eV (2.3%), which passes the limit of 5% that was set beforehand, as do its trends."], "members": [{"member": "HfCl4", "ωB97M-V": 11.99, "PBE0-D3(BJ)": 11.47, "r²SCAN-D4": 11.15, "B2GP-PLYP-D3(BJ)": 11.83, "CCSD(T)": 12.06}, {"member": "HfCl3(OMe)", "ωB97M-V": 11.33, "PBE0-D3(BJ)": 10.83, "r²SCAN-D4": 10.47, "B2GP-PLYP-D3(BJ)": 11.46, "CCSD(T)": 11.49}, {"member": "HfCl2(OMe)2", "ωB97M-V": 10.73, "PBE0-D3(BJ)": 10.19, "r²SCAN-D4": 9.79, "B2GP-PLYP-D3(BJ)": 10.67, "CCSD(T)": 10.86}, {"member": "HfCl(OMe)3", "ωB97M-V": 10.17, "PBE0-D3(BJ)": 9.57, "r²SCAN-D4": 9.14, "B2GP-PLYP-D3(BJ)": 9.94}, {"member": "Hf(OMe)4", "ωB97M-V": 9.69, "PBE0-D3(BJ)": 9.04, "r²SCAN-D4": 8.54, "B2GP-PLYP-D3(BJ)": 9.45}], "agreement": {"margin": 0.05, "all methods": {"on_each_member's_sign": {"agree": 5, "disagree": 0}, "on_each_pair's_order": {"agree": 10, "disagree": 0}}, "PBE0-D3(BJ) against ωB97M-V": {"on_each_member's_sign": {"agree": 5, "disagree": 0}, "on_each_pair's_order": {"agree": 10, "disagree": 0}, "mean_difference": -0.562, "mean_absolute_difference_as_percent_of_the_mean_size": 5.2, "mean_absolute_difference_in_changes_between_members_as_percent_of_their_mean_size": 6.6}, "r²SCAN-D4 against ωB97M-V": {"on_each_member's_sign": {"agree": 5, "disagree": 0}, "on_each_pair's_order": {"agree": 10, "disagree": 0}, "mean_difference": -0.964, "mean_absolute_difference_as_percent_of_the_mean_size": 8.9, "mean_absolute_difference_in_changes_between_members_as_percent_of_their_mean_size": 13.7}, "B2GP-PLYP-D3(BJ) against ωB97M-V": {"on_each_member's_sign": {"agree": 5, "disagree": 0}, "on_each_pair's_order": {"agree": 10, "disagree": 0}, "mean_difference": -0.112, "mean_absolute_difference_as_percent_of_the_mean_size": 1.5, "mean_absolute_difference_in_changes_between_members_as_percent_of_their_mean_size": 15.8}, "CCSD(T) against ωB97M-V": {"on_each_member's_sign": {"agree": 3, "disagree": 0}, "on_each_pair's_order": {"agree": 3, "disagree": 0}, "mean_difference": 0.12, "mean_absolute_difference_as_percent_of_the_mean_size": 1.1, "mean_absolute_difference_in_changes_between_members_as_percent_of_their_mean_size": 7.1}}}, {"quantity": "the adiabatic ionisation energy, in eV", "methods_and_checks": ["Single points in PySCF, in a triple-zeta basis with diffuse functions (quadruple zeta for CCSD(T)), on ωB97X-D3(BJ) structures, with a shared spin–orbit shift and, unless the value is vertical, zero-point energy. A member may never have been made. Each ion has the lowest form that any start reached. Other isomers weren't searched for, and may lie lower. The check that follows covers only the members that are marked as within it. On 23 measured adiabatic ionisation energies of transition metals' compounds (small oxides, carbonyls, Cp compounds and three monofluorides), ωB97M-V is off by a mean of 0.22 eV (2.9%), which passes the limit of 5% that was set beforehand, as do its trends."], "members": [{"member": "HfCl4", "ωB97M-V": 11.42, "PBE0-D3(BJ)": 11.23, "r²SCAN-D4": 11.2, "B2GP-PLYP-D3(BJ)": 11.41, "CCSD(T)": 11.51}, {"member": "HfCl3(OMe)", "ωB97M-V": 10.61, "PBE0-D3(BJ)": 10.44, "r²SCAN-D4": 10.33, "B2GP-PLYP-D3(BJ)": 10.74, "CCSD(T)": 10.81}, {"member": "HfCl2(OMe)2", "ωB97M-V": 10.08, "PBE0-D3(BJ)": 9.9, "r²SCAN-D4": 9.76, "B2GP-PLYP-D3(BJ)": 10.18, "CCSD(T)": 10.25}, {"member": "HfCl(OMe)3", "note": "In r²SCAN-D4 the adiabatic ionisation energy is above the vertical one, by up to 0.14 eV in electronic energy, which a method's own lowest structures and states couldn't give. These are single points on ωB97X-D3(BJ)'s, so at least one of the two values is poor there.", "ωB97M-V": 9.58, "PBE0-D3(BJ)": 9.4, "r²SCAN-D4": 9.24, "B2GP-PLYP-D3(BJ)": 9.65}, {"member": "Hf(OMe)4", "note": "In r²SCAN-D4 the adiabatic ionisation energy is above the vertical one, by up to 0.23 eV in electronic energy, which a method's own lowest structures and states couldn't give. These are single points on ωB97X-D3(BJ)'s, so at least one of the two values is poor there.", "ωB97M-V": 9.12, "PBE0-D3(BJ)": 8.94, "r²SCAN-D4": 8.75, "B2GP-PLYP-D3(BJ)": 9.17}], "agreement": {"margin": 0.05, "all methods": {"on_each_member's_sign": {"agree": 5, "disagree": 0}, "on_each_pair's_order": {"agree": 10, "disagree": 0}}, "PBE0-D3(BJ) against ωB97M-V": {"on_each_member's_sign": {"agree": 5, "disagree": 0}, "on_each_pair's_order": {"agree": 10, "disagree": 0}, "mean_difference": -0.18, "mean_absolute_difference_as_percent_of_the_mean_size": 1.8, "mean_absolute_difference_in_changes_between_members_as_percent_of_their_mean_size": 0.7}, "r²SCAN-D4 against ωB97M-V": {"on_each_member's_sign": {"agree": 5, "disagree": 0}, "on_each_pair's_order": {"agree": 10, "disagree": 0}, "mean_difference": -0.306, "mean_absolute_difference_as_percent_of_the_mean_size": 3.0, "mean_absolute_difference_in_changes_between_members_as_percent_of_their_mean_size": 6.4}, "B2GP-PLYP-D3(BJ) against ωB97M-V": {"on_each_member's_sign": {"agree": 5, "disagree": 0}, "on_each_pair's_order": {"agree": 10, "disagree": 0}, "mean_difference": 0.068, "mean_absolute_difference_as_percent_of_the_mean_size": 0.7, "mean_absolute_difference_in_changes_between_members_as_percent_of_their_mean_size": 5.9}, "CCSD(T) against ωB97M-V": {"on_each_member's_sign": {"agree": 3, "disagree": 0}, "on_each_pair's_order": {"agree": 3, "disagree": 0}, "mean_difference": 0.153, "mean_absolute_difference_as_percent_of_the_mean_size": 1.4, "mean_absolute_difference_in_changes_between_members_as_percent_of_their_mean_size": 8.2}}}, {"quantity": "the adiabatic electron affinity, in eV", "methods_and_checks": ["Single points in PySCF, in a triple-zeta basis with diffuse functions (quadruple zeta for CCSD(T)), on ωB97X-D3(BJ) structures, with a shared spin–orbit shift and, unless the value is vertical, zero-point energy. A member may never have been made. Each ion has the lowest form that any start reached. Other isomers weren't searched for, and may lie lower. The check that follows covers only the members that are marked as within it. On 36 measured adiabatic electron affinities of transition metals' compounds (mostly oxides and carbonyls, with only two halides), ωB97M-V is off by a mean of 0.20 eV (9.8%), which passes the limit of 12% that was set beforehand, as do its trends."], "members": [{"member": "HfCl4", "ωB97M-V": 1.18, "PBE0-D3(BJ)": 1.12, "r²SCAN-D4": 1.12, "B2GP-PLYP-D3(BJ)": 1.07, "CCSD(T)": 1.14}, {"member": "HfCl3(OMe)", "ωB97M-V": 0.62, "PBE0-D3(BJ)": 0.6, "r²SCAN-D4": 0.62, "B2GP-PLYP-D3(BJ)": 0.53, "CCSD(T)": 0.6}, {"member": "HfCl2(OMe)2", "ωB97M-V": 0.13, "PBE0-D3(BJ)": 0.13, "r²SCAN-D4": 0.19, "B2GP-PLYP-D3(BJ)": 0.05, "CCSD(T)": 0.13}, {"member": "HfCl(OMe)3", "note": "In ωB97M-V the anion lies above the neutral and a free electron, so it's at best metastable.", "ωB97M-V": -0.28, "PBE0-D3(BJ)": -0.26, "r²SCAN-D4": -0.18, "B2GP-PLYP-D3(BJ)": -0.35}, {"member": "Hf(OMe)4", "note": "In ωB97M-V the anion lies above the neutral and a free electron, so it's at best metastable.", "ωB97M-V": -0.78, "PBE0-D3(BJ)": -0.71, "r²SCAN-D4": -0.61, "B2GP-PLYP-D3(BJ)": -0.82, "CCSD(T)": -0.72}], "agreement": {"margin": 0.05, "all methods": {"on_each_member's_sign": {"agree": 4, "disagree": 0, "too_close_to_tell": 1}, "on_each_pair's_order": {"agree": 10, "disagree": 0}}, "PBE0-D3(BJ) against ωB97M-V": {"on_each_member's_sign": {"agree": 5, "disagree": 0}, "on_each_pair's_order": {"agree": 10, "disagree": 0}, "mean_difference": 0.002, "mean_absolute_difference_as_percent_of_the_mean_size": 5.7, "mean_absolute_difference_in_changes_between_members_as_percent_of_their_mean_size": 6.2}, "r²SCAN-D4 against ωB97M-V": {"on_each_member's_sign": {"agree": 5, "disagree": 0}, "on_each_pair's_order": {"agree": 10, "disagree": 0}, "mean_difference": 0.054, "mean_absolute_difference_as_percent_of_the_mean_size": 13.0, "mean_absolute_difference_in_changes_between_members_as_percent_of_their_mean_size": 11.6}, "B2GP-PLYP-D3(BJ) against ωB97M-V": {"on_each_member's_sign": {"agree": 4, "disagree": 0, "too_close_to_tell": 1}, "on_each_pair's_order": {"agree": 10, "disagree": 0}, "mean_difference": -0.078, "mean_absolute_difference_as_percent_of_the_mean_size": 13.0, "mean_absolute_difference_in_changes_between_members_as_percent_of_their_mean_size": 3.3}, "CCSD(T) against ωB97M-V": {"on_each_member's_sign": {"agree": 4, "disagree": 0}, "on_each_pair's_order": {"agree": 6, "disagree": 0}, "mean_difference": 0.0, "mean_absolute_difference_as_percent_of_the_mean_size": 4.4, "mean_absolute_difference_in_changes_between_members_as_percent_of_their_mean_size": 5.0}}}, {"quantity": "the peak of the total cross section for ionisation by electrons, in Å²", "methods_and_checks": ["The binary-encounter-Bethe (BEB) model, on PySCF's Hartree–Fock orbitals with its threshold moved to DFT's ionisation energy, or on G₀W₀'s levels from ωB97X-D3(BJ). Both have core potentials beyond Ne. On 1 measured peak cross section of a transition metal's compound, BEB on Hartree–Fock's levels is off by 0.30 Å² (2.0%), but that is too few to judge."], "members": [{"member": "HfCl4", "BEB on Hartree–Fock's levels": 15.4, "BEB on G₀W₀'s levels": 17.0}, {"member": "HfCl3(OMe)", "BEB on Hartree–Fock's levels": 16.6, "BEB on G₀W₀'s levels": 18.6}, {"member": "HfCl2(OMe)2", "BEB on Hartree–Fock's levels": 17.8, "BEB on G₀W₀'s levels": 20.4}, {"member": "HfCl(OMe)3", "BEB on Hartree–Fock's levels": 19.3, "BEB on G₀W₀'s levels": 22.3}, {"member": "Hf(OMe)4", "BEB on Hartree–Fock's levels": 21.5, "BEB on G₀W₀'s levels": 24.3}], "agreement": {"BEB on G₀W₀'s levels against BEB on Hartree–Fock's levels": {"on_each_member's_sign": {"agree": 5, "disagree": 0}, "on_each_pair's_order": {"agree": 10, "disagree": 0}, "mean_difference": 2.4, "mean_absolute_difference_as_percent_of_the_mean_size": 13.2, "mean_absolute_difference_in_changes_between_members_as_percent_of_their_mean_size": 24.2}}}, {"quantity": "the mean static electronic polarisability, in Å³", "methods_and_checks": ["ωB97M-V without its VV10 term, in PySCF, with all electrons in x2c-TZVPPall and diffuse functions. The polarisability is the electronic part alone, from the dipole in small static fields. The check that follows covers only the members that are marked as within it. On 16 measured polarisabilities (of hydrides, halides, three metallocenes and OsO4), ωB97M-V is off by a mean of 0.31 Å³ (3.6%), which passes the limit of 6% that was set beforehand, as do its trends."], "members": [{"member": "HfCl4", "ωB97M-V": 13.9}, {"member": "HfCl3(OMe)", "ωB97M-V": 14.6}, {"member": "HfCl2(OMe)2", "ωB97M-V": 15.3}, {"member": "HfCl(OMe)3", "ωB97M-V": 16.0}, {"member": "Hf(OMe)4", "ωB97M-V": 16.7}]}]}